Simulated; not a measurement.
{"formula": "Bi4V2O11", "space_group": "P-1", "property": "infrared spectrum", "method": {"name": "r²SCAN, from the harmonic vibrations at Γ and the Born charges", "program": "dft", "known_error": "In our tests of r²SCAN on 200 measured infrared and Raman lines of 41 crystals, half of the frequencies were within 1.6% and nine in ten within 7%, soft ones worst, but no intensity was compared with a measurement."}, "notes": ["By symmetry, the optical modes are 24Ag, seen in Raman spectra alone; and 24Au, seen in infrared spectra alone.", "Only a few kinds of bond are examined in naming a mode's motion, so it may also stretch others.", "The lines are at their harmonic, transverse frequencies. Stability away from Γ wasn't calculated. Intensities are areas, averaged over directions and for a mole of the formula as it's written. A relative one has the largest as 100, and is null where symmetry forbids the line. Only the main shares of the kinetic energy are given.", "The values leave out spin–orbit coupling."], "caution": "Some of these results are doubtful; see the notes after them.", "values": {"infrared_active_lines": 24, "strongest_line_cm-1": 717, "its_intensity_km_per_mol": 3714, "total_intensity_km_per_mol": 22118, "highest_polar_longitudinal_frequency_cm-1": 955, "lines": [{"frequency_cm-1": 49, "symmetry": "Au", "relative_intensity": 0, "raman_active": false, "kinetic_energy": "O 59%, Bi 25%, V 16%"}, {"frequency_cm-1": 53, "symmetry": "Ag", "relative_intensity": null, "raman_active": true, "kinetic_energy": "Bi 97%"}, {"frequency_cm-1": 56, "symmetry": "Ag", "relative_intensity": null, "raman_active": true, "kinetic_energy": "Bi 95%"}, {"frequency_cm-1": 67, "symmetry": "Au", "relative_intensity": 14, "raman_active": false, "kinetic_energy": "Bi 73%, O 24%"}, {"frequency_cm-1": 82, "symmetry": "Ag", "relative_intensity": null, "raman_active": true, "kinetic_energy": "Bi 98%"}, {"frequency_cm-1": 87, "symmetry": "Au", "relative_intensity": 16, "raman_active": false, "kinetic_energy": "Bi 52%, O 36%"}, {"frequency_cm-1": 88, "symmetry": "Au", "relative_intensity": 18, "raman_active": false, "kinetic_energy": "Bi 51%, O 32%, V 17%"}, {"frequency_cm-1": 92, "symmetry": "Ag", "relative_intensity": null, "raman_active": true, "kinetic_energy": "Bi 91%"}, {"frequency_cm-1": 103, "symmetry": "Au", "relative_intensity": 10, "raman_active": false, "kinetic_energy": "O 75%", "motion": "bends V₂O₇ groups"}, {"frequency_cm-1": 112, "symmetry": "Au", "relative_intensity": 10, "raman_active": false, "kinetic_energy": "O 58%, Bi 25%, V 17%"}, {"frequency_cm-1": 124, "symmetry": "Au", "relative_intensity": 20, "raman_active": false, "kinetic_energy": "O 60%, Bi 27%"}, {"frequency_cm-1": 124, "symmetry": "Ag", "relative_intensity": null, "raman_active": true, "kinetic_energy": "O 49%, Bi 29%, V 23%"}, {"frequency_cm-1": 139, "symmetry": "Ag", "relative_intensity": null, "raman_active": true, "kinetic_energy": "O 65%, V 20%, Bi 15%", "motion": "turns V₂O₇ groups"}, {"frequency_cm-1": 141, "symmetry": "Ag", "relative_intensity": null, "raman_active": true, "kinetic_energy": "Bi 54%, O 27%, V 19%"}, {"frequency_cm-1": 144, "symmetry": "Au", "relative_intensity": 19, "raman_active": false, "kinetic_energy": "O 75%, Bi 21%"}, {"frequency_cm-1": 150, "symmetry": "Au", "relative_intensity": 4, "raman_active": false, "kinetic_energy": "Bi 54%, O 41%"}, {"frequency_cm-1": 158, "symmetry": "Ag", "relative_intensity": null, "raman_active": true, "kinetic_energy": "Bi 88%"}, {"frequency_cm-1": 191, "symmetry": "Ag", "relative_intensity": null, "raman_active": true, "kinetic_energy": "O 87%", "motion": "turns V₂O₇ groups"}, {"frequency_cm-1": 200, "symmetry": "Au", "relative_intensity": 6, "raman_active": false, "kinetic_energy": "O 77%, Bi 21%", "motion": "stretches Bi–O"}, {"frequency_cm-1": 223, "symmetry": "Au", "relative_intensity": 32, "raman_active": false, "kinetic_energy": "O 94%", "motion": "stretches Bi–O"}, {"frequency_cm-1": 226, "symmetry": "Ag", "relative_intensity": null, "raman_active": true, "kinetic_energy": "O 80%", "motion": "stretches Bi–O"}, {"frequency_cm-1": 233, "symmetry": "Ag", "relative_intensity": null, "raman_active": true, "kinetic_energy": "O 75%, V 18%", "motion": "stretches Bi–O"}, {"frequency_cm-1": 237, "symmetry": "Ag", "relative_intensity": null, "raman_active": true, "kinetic_energy": "O 80%, V 18%", "motion": "bends V₂O₇ groups"}, {"frequency_cm-1": 263, "symmetry": "Ag", "relative_intensity": null, "raman_active": true, "kinetic_energy": "O 95%", "motion": "stretches Bi–O"}, {"frequency_cm-1": 288, "symmetry": "Au", "relative_intensity": 21, "raman_active": false, "kinetic_energy": "O 94%", "motion": "stretches Bi–O"}, {"frequency_cm-1": 298, "symmetry": "Ag", "relative_intensity": null, "raman_active": true, "kinetic_energy": "O 93%", "motion": "stretches Bi–O"}, {"frequency_cm-1": 302, "symmetry": "Au", "relative_intensity": 18, "raman_active": false, "kinetic_energy": "O 88%", "motion": "bends V₂O₇ groups"}, {"frequency_cm-1": 306, "symmetry": "Au", "relative_intensity": 32, "raman_active": false, "kinetic_energy": "O 93%", "motion": "stretches Bi–O"}, {"frequency_cm-1": 324, "symmetry": "Au", "relative_intensity": 7, "raman_active": false, "kinetic_energy": "O 90%", "motion": "bends V₂O₇ groups"}, {"frequency_cm-1": 330, "symmetry": "Ag", "relative_intensity": null, "raman_active": true, "kinetic_energy": "O 98%", "motion": "bends V₂O₇ groups"}, {"frequency_cm-1": 337, "symmetry": "Au", "relative_intensity": 3, "raman_active": false, "kinetic_energy": "O 86%", "motion": "bends V₂O₇ groups"}, {"frequency_cm-1": 346, "symmetry": "Au", "relative_intensity": 7, "raman_active": false, "kinetic_energy": "O 88%", "motion": "bends V₂O₇ groups"}, {"frequency_cm-1": 365, "symmetry": "Ag", "relative_intensity": null, "raman_active": true, "kinetic_energy": "O 94%", "motion": "stretches Bi–O"}, {"frequency_cm-1": 367, "symmetry": "Au", "relative_intensity": 0, "raman_active": false, "kinetic_energy": "O 91%", "motion": "bends V₂O₇ groups"}, {"frequency_cm-1": 397, "symmetry": "Ag", "relative_intensity": null, "raman_active": true, "kinetic_energy": "O 94%", "motion": "bends V₂O₇ groups"}, {"frequency_cm-1": 408, "symmetry": "Ag", "relative_intensity": null, "raman_active": true, "kinetic_energy": "O 94%", "motion": "stretches Bi–O"}, {"frequency_cm-1": 425, "symmetry": "Ag", "relative_intensity": null, "raman_active": true, "kinetic_energy": "O 99%", "motion": "stretches Bi–O"}, {"frequency_cm-1": 433, "symmetry": "Au", "relative_intensity": 65, "raman_active": false, "kinetic_energy": "O 86%", "motion": "stretches Bi–O"}, {"frequency_cm-1": 466, "symmetry": "Ag", "relative_intensity": null, "raman_active": true, "kinetic_energy": "V 66%, O 34%", "motion": "stretches V–O symmetrically"}, {"frequency_cm-1": 501, "symmetry": "Au", "relative_intensity": 2, "raman_active": false, "kinetic_energy": "O 98%", "motion": "stretches Bi–O"}, {"frequency_cm-1": 513, "symmetry": "Ag", "relative_intensity": null, "raman_active": true, "kinetic_energy": "O 98%", "motion": "stretches Bi–O"}, {"frequency_cm-1": 717, "symmetry": "Au", "relative_intensity": 100, "raman_active": false, "kinetic_energy": "O 76%, V 24%", "motion": "stretches V–O"}, {"frequency_cm-1": 775, "symmetry": "Ag", "relative_intensity": null, "raman_active": true, "kinetic_energy": "O 63%, V 37%", "motion": "stretches V–O antisymmetrically"}, {"frequency_cm-1": 784, "symmetry": "Au", "relative_intensity": 83, "raman_active": false, "kinetic_energy": "O 67%, V 33%", "motion": "stretches V–O antisymmetrically"}, {"frequency_cm-1": 824, "symmetry": "Ag", "relative_intensity": null, "raman_active": true, "kinetic_energy": "O 66%, V 33%", "motion": "stretches V–O antisymmetrically"}, {"frequency_cm-1": 836, "symmetry": "Au", "relative_intensity": 86, "raman_active": false, "kinetic_energy": "O 73%, V 27%", "motion": "stretches V–O antisymmetrically"}, {"frequency_cm-1": 895, "symmetry": "Ag", "relative_intensity": null, "raman_active": true, "kinetic_energy": "O 85%", "motion": "stretches V–O"}, {"frequency_cm-1": 906, "symmetry": "Au", "relative_intensity": 20, "raman_active": false, "kinetic_energy": "O 92%", "motion": "stretches V–O"}]}, "structure": {"cell": {"a": 5.675, "b": 5.665, "c": 8.167, "alpha": 72.41, "beta": 86.84, "gamma": 85.68}, "sites": [["Bi", "2i", 0.2508, 0.4685, 0.6642], ["Bi", "2i", 0.2617, 0.085, 0.346], ["V", "2i", 0.2283, 0.7528, 0.0264], ["O", "1a", 0, 0, 0], ["O", "2i", 0.0168, 0.7629, 0.4939], ["O", "2i", 0.1142, 0.4876, 0.1516], ["O", "2i", 0.3386, 0.7291, 0.8324], ["O", "2i", 0.4376, 0.8053, 0.1438], ["O", "2i", 0.4877, 0.2574, 0.4879]], "relaxed_in": "r²SCAN", "starting_structure": "a calculated one from the Alexandria database"}, "ground_state": {"method": "r²SCAN", "program": "dft", "energy_above_hull_meV_per_atom": 11, "magnetic_order": "none"}, "notes_on_the_results": {"notes": ["The second strongest line, at 836 cm⁻¹, is 86% as strong as the strongest, so a small error could make them change places.", "The Born charges, as means over directions and each element's atoms, are 4.78 for Bi, 4.72 for V and −2.59 for O. A line's dipole needn't follow from the mean Born charges, since their principal values run from 3.74 to 5.48 for Bi and from −6.12 to −0.67 for O.", "The remaining notes are on the crystal's structure and ground state.", "Such an estimate is often off by about 10 meV per atom. The estimate rests on a structure that a learned potential relaxed, and DFT didn't.", "Another structure of this formula, one from the Materials Project in space group P2_1/c, lies 5 meV per atom below the crystal.", "Without spin–orbit coupling, a wide gap in r²SCAN of an oxide of Bi is typically within about 10% of the measured edge of absorption."]}, "run_times": {"this_property": ["r²SCAN DFPT Γ-point phonons, permittivity and Born charges with their ground state (17 atoms, 72 k-points, further k-points of its own for the field's response): 67 s on 16 vCPUs (AMD EPYC).", "r²SCAN DFPT Γ-point phonons with their ground state (17 atoms, 280 k-points): 4.5 min on 16 vCPUs (AMD EPYC).", "Together these used 91 vCPU-minutes."]}}